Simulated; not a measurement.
{"formula": "Au4In", "space_group": "C2/m", "property": "surface energy and work function", "of": {"face": "(1 1 1)", "termination": "Au4In, with Au4In at 2.41 Å beneath it as cut"}, "method": {"name": "r²SCAN on a slab", "program": "dft", "known_error": "In our r²SCAN tests, work functions were 0.2 eV too low on average and up to 0.7 (37 faces of 16 crystals), and five elements' mean surface energies within 21% of measurement; compounds' are untested."}, "notes": ["The surface stress is rough: in our test on one face of a metal, it went from 0.8 to 1.9 N/m with the mesh and the thickness.", "The cut breaks 23.9 Au–Au (2.92 to 2.99 Å) and 15.9 Au–In (2.93 to 2.97 Å) bonds per nm², for the two new faces together.", "The slab is bare and stoichiometric. A learned potential (PET-OMat) chose its cut and starting positions, from which r²SCAN relaxed it. A reconstruction may have been missed, and no other thickness was tried.", "The values leave out spin–orbit coupling.", "The remaining notes are on the crystal's structure and ground state.", "The crystal's structure is within 0.1 Å of space group I4/m."], "values": {"surface_energy_J_per_m2": 0.75, "work_function_eV": 4.87, "tensile_surface_stress_averaged_over_directions_N_per_m": 3.1, "outer_atoms_move_out_from_slab_middle_A": {"Au": -0.01, "In": 0.21}}, "structure": {"cell": {"a": 9.349, "b": 4.163, "c": 6.594, "beta": 134.84}, "sites": [["Au", "4i", 0.1979, 0, 0.802], ["Au", "4i", 0.396, 0, 0.594], ["In", "2a", 0, 0, 0]], "relaxed_in": "r²SCAN", "starting_structure": "a calculated one from the Alexandria database", "slab": {"atoms": 30, "thickness_A": 14.5, "surface_cell": {"a": 5.12, "b": 7.79, "gamma": 109.2}}}, "ground_state": {"method": "r²SCAN", "program": "dft", "energy_above_hull_meV_per_atom": 2, "magnetic_order": "none"}, "notes_on_the_results": {"notes": ["The remaining notes are on the crystal's structure and ground state.", "The crystal's relaxation began in space group P-1 with 5 atoms in the primitive cell, and ended within 0.03 Å of the higher symmetry of space group C2/m."]}, "run_times": {"this_property": ["The learned potential PET-OMat, first guess at the structure, which DFT may not use (5 atoms): 6 s on 4 vCPUs (AMD EPYC).", "The learned potential PET-OMat, screening and relaxations of candidate slabs, 3 runs (at most 112 atoms): from 36 s (1 face) to 2.3 min (15 faces) on 16 vCPUs, summing to 3.6 min.", "r²SCAN relaxation in a fixed cell, 5 runs (cell with vacuum): from 49 s (15 atoms, 72 k-points, 5 steps) to 2.9 min (30 atoms, 40 k-points, 6 steps) on 16 vCPUs, summing to 7.7 min.", "r²SCAN single point, 10 runs: from 15 s (5 atoms, 2,002 k-points) to 2.0 min (30 atoms, 77 k-points, cell with vacuum) on 16 vCPUs, summing to 8.8 min.", "Together these used 5.3 vCPU-hours.", "These runs were for 5 cuts of its faces together."]}}